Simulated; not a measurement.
{"formula": "Rh3Pt4Zn2", "space_group": "C2/m", "property": "orbital make-up of the electronic states", "method": {"name": "r²SCAN, with Löwdin's projections of the states", "program": "our DFT code", "known_error": "In our tests on 61 crystals, our DFT code and VASP agreed within 0.05 eV on a centre and 1 point on a share nine times in ten, but another choice of orbitals often changes a share by 10 to 60% of itself, and typically moves a centre by 0.1 eV, or by 0.3 for an early metal's d and 0.7 for a metal's p."}, "notes": ["Our DFT code projects the states on free atoms' orbitals, made orthogonal by Löwdin's method, and our own script averages over energy, so counts and shares are approximate.", "A shell's centre is the mean energy of the middle 80% of its filled states, over all its element's atoms, and its marks are the means around their 10% and 90% points. Its count includes its share of the bonds, so a formally empty shell has one too.", "In our tests against measurement (in arXiv:1505.05245 and arXiv:2007.11150), r²SCAN put the d states of Zn and Cd 1.6 to 3.2 eV too high.", "Energies are from the Fermi level, and states are counted down to −12 eV, or −17 for Zn 3d. A shell may have gaps between its marks, so its centre is a mean and needn't be a level. Weight in a distant band can pull a mark far out, and the centre too.", "Densities of states are of both spins, and are converged to about 5%, except beside narrow peaks and in dips. Those at the Fermi level are averaged over about 0.1 eV, so beside a steep edge they take in its tail.", "The rest of the states lies in shells that aren't named, such as most elements' outer s, or in no orbital, as between the atoms. Most metals' empty p shells aren't projected on, so their neighbours' counts and shares take in part of that weight.", "These states are calculated without spin–orbit coupling, which would split Pt 5d."], "caution": "The crystal's structure or ground state is in some doubt; see the notes after the results.", "structure": {"cell": {"a": 8.579, "b": 3.864, "c": 8.19, "beta": 108.04}, "sites": [["Rh", "2a", 0, 0, 0], ["Rh", "4i", 0.3353, 0, 0.451], ["Pt", "4i", 0.0003, 0, 0.3306], ["Pt", "4i", 0.3336, 0, 0.1105], ["Zn", "4i", 0.3318, 0, 0.7769]], "relaxed_in": "r²SCAN", "starting_structure": "a calculated one from the Alexandria database"}, "values": {"filled_shells": {"Rh 4d": {"electrons_per_atom": 8.3, "centre_eV": -2.62, "lower_mark_eV": -5.5, "upper_mark_eV": -0.5}, "Pt 5d": {"electrons_per_atom": 9.0, "centre_eV": -3.63, "lower_mark_eV": -6.1, "upper_mark_eV": -1.1}, "Zn 3d": {"electrons_per_atom": 10.0, "centre_eV": -7.24, "lower_mark_eV": -7.5, "upper_mark_eV": -6.0}}, "states_at_the_fermi_level_per_eV_per_atom": 0.99, "mean_states_per_eV_per_atom_in_ranges_from_the_fermi_level": {"−1.5 to 0 eV": 1.12, "−0.3 to 0 eV": 0.91, "0 to 0.3 eV": 1.06, "0 to 1.5 eV": 0.57}, "shares_at_the_fermi_level_percent": {"Rh 4d": 56, "Pt 5d": 37, "the rest": 7}, "states_at_the_fermi_level_per_eV_per_atom_of_its_element": {"Rh 4d": 1.67, "Pt 5d": 0.82, "Zn 3d": 0.017}}, "ground_state": {"method": "r²SCAN", "program": "our DFT code", "energy_above_hull_meV_per_atom": 50, "magnetic_order": "ferromagnetic", "kind_of_order_is_decided_in_this_method": false}, "notes_on_the_results": {"notes": ["Within 1.5 eV of the Fermi level the density of states, per eV and atom and averaged over about 0.1 eV, is highest (1.43) at −1.10 eV. Within 1.5 eV of the Fermi level it is lowest (0.31) at the upper end of that range.", "The remaining notes are on the crystal's structure and ground state.", "The magnetic order is undecided, since the lowest states are too close to rank with confidence. DFT often gives a metal weak moments that the real one lacks, so this one's may not be real.", "The moments vanish in a run with spin–orbit coupling, so the magnetic order that is given may exist only without it."]}, "run_times": {"this_property": ["Our DFT code, r²SCAN single point with density of states (9 atoms, 500 k-points, 3,249-point k-mesh for the density of states, spin-polarised): 4.5 min on 16 vCPUs (Intel Xeon)."]}}